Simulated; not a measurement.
{"formula": "CaFe2Si3", "space_group": "Cmcm", "property": "electric field gradients and quadrupole couplings", "method": {"name": "r²SCAN", "program": "dft", "known_error": "In our tests on 74 crystals, none a known magnet or with a U, 83 quadrupole couplings lay typically 10% from the measured ones, but small ones can be far off, and in four salts with nearly degenerate d orbitals Fe's Mössbauer splittings were mostly 1.6 to 3 times too large."}, "notes": ["The gradients are for atoms at rest. Vzz is the tensor's principal value of largest size. A coupling is the size of eQVzz/h, for the isotope's tabulated quadrupole moment Q (Stone, IAEA, INDC(NDS)-0833, 2021). A site's number counts its element's sites in the structure's order.", "The gradients are those of the magnetic state, whose order, uneven filling of the orbitals or slight distortion can give a site a gradient or an asymmetry that the structure's symmetry forbids. Where it makes a site's atoms differ, the largest is given. An NQR line leaves out the hyperfine field of that order, which would split it.", "The remaining notes are on the crystal's structure and ground state.", "r²SCAN puts the magnetic metals Cr, Fe and Co too low in energy beside many of their compounds, so one that has been made can seem unstable, most of all where that element is among its competing phases.", "r²SCAN can give a metal moments that are too large, or that the real one lacks, and can choose the wrong order."], "caution": "Some of these results are doubtful; see the notes after them.", "structure": {"cell": {"a": 9.654, "b": 7.421, "c": 4.927}, "sites": [["Ca", "4c", 0, 0.1597, 0.25], ["Fe", "8e", 0.3008, 0, 0], ["Si", "4c", 0, 0.5741, 0.25], ["Si", "8g", 0.1929, 0.7771, 0.25]], "relaxed_in": "r²SCAN", "starting_structure": "a calculated one from the Alexandria database"}, "values": {"sites": {"Ca": {"Vzz_1e21_V_per_m2": -1.59, "asymmetry": 0.34, "Vzz_axis": "along a", "isotope": "43Ca", "quadrupole_coupling_size_MHz": 1.57, "highest_NQR_line_MHz": 0.332}, "Fe": {"Vzz_1e21_V_per_m2": 1.73, "asymmetry": 0.67}, "Si1": {"Vzz_1e21_V_per_m2": -3.67, "asymmetry": 0.21}, "Si2": {"Vzz_1e21_V_per_m2": -4.62, "asymmetry": 0.49}}}, "ground_state": {"method": "r²SCAN", "program": "dft", "energy_above_hull_meV_per_atom": 21, "magnetic_order": "antiferromagnetic"}, "notes_on_the_results": {"notes": ["At Fe, Si1 and Si2, a coarser mesh of k-points may change the gradient by up to a quarter, or by 0.04 × 10²¹ V/m² where it is small."]}, "run_times": {"this_property": ["r²SCAN single point with electric field gradients, 2 runs (12 atoms, spin-polarised): 43 s (490 k-points) and 91 s (1,134 k-points) on 16 vCPUs (AMD EPYC)."]}}